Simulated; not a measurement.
{"step": "Cu(hfac)(vtms)* → Cu(CF3C(O)CC(CF3)O)(vtms)* + H*", "covered_by": "CH3*, 10 in the cell, or 5.5 a nm²", "abbreviations": {"vtms": "vinyltrimethylsilane, SiC5H12", "hfac": "hexafluoroacetylacetonate, C5HO2F6"}, "face": "θ-CuAl₂(001)", "about": "Part of a network of reactions for the thermal atomic layer deposition of CuAl2 on itself. The slab was cut from the crystal at rev-vdW-DF2's lattice (a = 6.044, c = 4.870 Å), and is 7.1 Å thick, with its lowest 55% of atoms held and Al outermost. In rev-vdW-DF2 it had the lowest surface energy of 29 endings of 9 low-index faces that aren't polar, each in its smallest cell, at chemical potentials midway between those of the film's equilibria with its two neighbouring solids. In rev-vdW-DF2's tests of this slab with Cl, CO and an adatom, a finer k-mesh than the energies' moved an energy of adsorption by up to 0.07 eV (5.8%), a wider cell (where the site was the same) by 0.02 eV (1.8%), and more held layers by 0.10 eV (8.0%), where the percentages are of those energies' mean size. The film is taken to be this form of the crystal, though it may grow in another, or be amorphous.", "method": "Plane-wave PAW DFT in our DFT code. rev-vdW-DF2 made the structures and vibrations, from starts that learned potentials proposed, and r²SCAN+rVV10, optB88-vdW and RPBE are single points on those structures. optB88-vdW is close kin to rev-vdW-DF2, so their agreement shows little. RPBE has no dispersion, so it binds large fragments too weakly, to the slab and to each other. A star marks what is adsorbed. Energies are electronic, with no zero-point energy unless they say so. PET-MAD ran with D3 dispersion. The slab is Al80Cu30, with its lowest 60 atoms held, in a cell of 1.83 nm² by 27.5 Å, with a dipole correction. Its k-mesh is 2×2 shifted for structures and 3×3 for energies, which are extrapolated from a Gaussian smearing of 0.2 eV. Each energy had a search for lower electronic states. rev-vdW-DF2's also tested for a magnet, and the other methods have spin only where it found one. In a bond or a structure the slab's atoms are marked (s) and the layer's (l), and z is from the slab's highest atom under the layer alone. Atoms count as bonded within 1.22 times the sum of their covalent radii plus 0.1 Å, and hollows of different stacking aren't told apart. Wavenumbers are with the slab held still, so by the reduced mass the stretch of a bond to one of its atoms is too low, by up to about half where that atom is much the lighter. The layer is held still too, so the stretch of a heavy atom's bond to one of its light atoms can be several times too low. The layer's copies are spectators, and whatever the equation names is added to them. Every structure has that same count, which stay whole on the slab but are arranged anew, and its energy is taken against the layer alone, as its own search arranged it, which needn't be the lowest way. What is added can squeeze the spectators into the rest of a small cell, which can cost more than on a wide face at this coverage. Only a metal atom that is added, bare or in a complex, may bond to spectators, and not if one of its ligands is their like. Any other bond to one counts as another species, and so as another step. Whether such a layer would form, or last at a process's temperature, isn't tested here. Each reactant and product is at its lowest found, in a cell of its own with the whole layer. But Cu(hfac)(vtms)* was sought by landing the free molecule, so a lower form may lie behind a barrier. A path may pass through such a form, and the values still count from the given one.", "the_layer_alone_in_rev-vdW-DF2": {"copies_by_their_bonds": {"C to 1 Al": 10}, "it_rebuilds_the_face": "It moves atoms of the slab by up to about 0.9 Å."}, "search": "The learned potential PET-MAD began 18 scans and 40 guesses with the bonds half made, tried tops in 112 further arrangements of the spectators, and refined the lowest. A further search put DFT's top on the clean face among the spectators. DFT tried only the lowest few paths, and a lower one may exist. Moves between sites, of the spectators too, are taken to be faster than the step.", "known_errors": ["Against 15 barriers of small molecules on Ru, Rh, Ir and NiAl, derived from measurements (three are those of functionals that match molecular beams, one of them RPBE), the mean absolute error was 0.41 eV (46% of the mean size) in rev-vdW-DF2, 0.50 (55%) in r²SCAN+rVV10, 0.35 (39%) in optB88-vdW and 0.16 (18%) in RPBE. On average rev-vdW-DF2 put the 7 from the gas 0.56 eV (77%) too low, the 5 splittings on the surface 0.29 eV (31%) too low and the 3 recombinations 0.28 eV (22%) too high. In rev-vdW-DF2, 29 differences between them of over 0.2 eV (0.87 on average) were 58% off, and 86% had the right sign. So rev-vdW-DF2 missed our pass mark (0.2 eV and 25%, with differences under 50% off and 85% right in sign). RPBE met it. Trends between faces are barely tested. No measured case had a halogen, a precursor or a large ligand, or was on Mo or a silicide.", "In all 26 whole reactions that were checked against tabulated enthalpies (of metal halides, carbonyls and RuO₄), all four methods put the way from the gaseous precursor to the film too far uphill, by a mean 1.6 to 1.9 eV a molecule (47% to 57% of the mean size). Their spread doesn't show this error, and how it's shared among the steps is unknown.", "That check is of clean faces. Among spectators only two values were checked, water's binding among O on Ru and CO's barrier to burning among O on Rh (with 0.44 of a layer, against the measured 0.5), and the mean absolute error was 0.18 eV (20% of the mean size) in rev-vdW-DF2, 0.33 (37%) in r²SCAN+rVV10, 0.18 (21%) in optB88-vdW and 0.27 (30%) in RPBE. These are too few for a pass.", "A lower arrangement may exist. A fragment that is no step's reactant has seldom had such a start.", "Of 161 random states and tops on covered faces, a search twice as long from another seed found one lower by over 0.1 eV for 29 (18%), by 1.12 eV at most, and only a higher one for 25. It found one for 1 of the 2 that had none.", "In 14 random cases with no spin in the narrower cells, VASP's r²SCAN+rVV10 gave the saddles' heights over their two ends within 0.008 eV of this program's on average (1.0% of their mean size), and 0.04 eV at worst."], "outcome": "The top is a saddle that was converged on DFT's forces, with a negative curvature along its mode. DFT relaxations from its two sides gave the structures before and after it. Those could stop at 0.05 eV/Å, so either may be a shelf and no true minimum.", "top_above_the_reactants_eV": {"covered": {"r²SCAN+rVV10": 1.97, "optB88-vdW": 2.2, "RPBE": 2.11}, "clean": {"rev-vdW-DF2": 1.68, "r²SCAN+rVV10": 1.69, "optB88-vdW": 1.69, "RPBE": 2.16}}, "top_above_the_free_molecule_eV": {"covered": {"r²SCAN+rVV10": -0.57, "optB88-vdW": -0.37, "RPBE": 3.54, "signs": "differ, but only by RPBE's"}, "clean": {"rev-vdW-DF2": -1.67, "r²SCAN+rVV10": -1.86, "optB88-vdW": -2.0, "RPBE": 0.92}}, "rise_of_the_top_from_the_clean_face_eV": {"r²SCAN+rVV10": 1.28, "optB88-vdW": 1.62, "RPBE": 2.62, "signs": "agree"}, "entrance": "PET-MAD pressed the molecule through the layer onto the slab and lifted it off in several ways, and DFT relaxed only the highest point of the lowest one or two, with the height of its centre held and springs that keep its bonds from stretching far, which can raise it. A point whose layer then moved by over 0.8 Å is passed over, so the easiest way in may be lower. It lay 4.8 Å from the slab, and at -0.20 eV against the free molecule in rev-vdW-DF2. So no clear barrier over the gas was seen, but the potential may hide one further in. The layer moved by up to 0.3 Å in that relaxation, so a point further in may lie higher.", "rates": {"about": "By transition-state theory, at kT/h over the highest in free energy of the top and the two sides, with no tunnelling, diffusion or count of equivalent paths. Where two fragments meet, a constant is per site, and is to be multiplied by both coverages. The adsorbate's atoms vibrate harmonically on a rigid slab, with imaginary modes and those under 50 cm⁻¹ raised to that, which understates the entropy of what is loosely bound. They leave out the layer's own vibrations and the entropy of its arrangements. The products apart have no energy here, so no rise to them is counted.", "°C": [200, 300, 400], "forward": {"rev-vdW-DF2_zero_point_change_to_the_top_eV": -0.22, "rev-vdW-DF2_prefactor_over_the_top_at_300_°C_per_s": "1.8e+13", "log10_rate_constant_per_s": {"rev-vdW-DF2": [-6.8, -3.2, -0.7], "r²SCAN+rVV10": [-5.4, 0.3], "optB88-vdW": [-7.9, -4.2, -1.5], "RPBE": [-7.0, -3.4, -0.8], "range_without_RPBE": [2.5, 1.8]}}, "from_the_gas": {"about": "Of an ideal gas that is trapped at every collision, and then either leaves or takes this step, on 15 sites a nm². It assumes a free way to where the path begins, which may be a ready hole in the layer, so the real chance may be orders of magnitude lower.", "collisions_per_site_and_s_at_10_Pa": [4200.0, 3800.0, 3500.0], "log10_chance_per_collision_if_the_way_in_is_free": {"rev-vdW-DF2": [-4.8, -5.1, -5.3], "r²SCAN+rVV10": [-0.1, -0.7, -1.5], "optB88-vdW": [-1.5, -2.4, -2.9], "RPBE": [-43.1, -36.8, -32.2], "range": [43.0, 36.1, 30.7], "range_without_RPBE": [4.7, 4.4, 3.8]}}}, "in_rev-vdW-DF2": {"apart": {"Cu(hfac)(vtms)*": "Cu to 2 Al; O to 1 Al (×2); C to 1 Al"}, "along_the_path": {"before": {"eV_against_the_top_on_the_structures_mesh": -0.31, "parting_C22–H23_Å": 1.13, "bonded": "Cu to 3 Al; O to 2 Al; C to 1 Al (×2); H to 1 Al"}, "top": {"eV_against_the_top_on_the_structures_mesh": 0.0, "parting_C22–H23_Å": 1.52, "bonded": "Cu to 3 Al; O to 2 Al; C to 1 Al (×2); H to 2 Al and 1 Cu"}, "after": {"eV_against_the_top_on_the_structures_mesh": -0.73, "parting_C22–H23_Å": 2.44, "bonded": "Cu to 3 Al; O to 2 Al; C to 1 Al (×2); H to 1 Al and 1 Cu; O to 1 Al"}}, "at_the_top": {"bonds_to_the_slab_Å": {"Cu1–Al(s)": [2.43, 2.58, 2.75], "O20–Al(s)": [1.85, 1.94], "C21–Al(s)": [2.06], "C22–Al(s)": [2.04], "H23–Cu(s)": [1.8], "H23–Al(s)": [1.93, 2.02]}, "own_bonds_Å": {"Cu1–C2": 2.15, "Cu1–C5": 2.21, "C2–C5": 1.37, "C5–Si7": 1.9, "Si7–C8": 1.88, "Si7–C12": 1.88, "Si7–C16": 1.87, "O20–C21": 1.51, "C21–C22": 1.52, "C22–C24": 1.41, "Cu1–O25": 1.98, "C24–O25": 1.29, "C24–C26": 1.53, "C26–F27": 1.35, "C26–F28": 1.38, "C26–F29": 1.35, "C21–C30": 1.52, "C30–F31": 1.35, "C30–F32": 1.36, "C30–F33": 1.37}, "bader_charge_e": -3.5, "bader_charges_e": {"Cu1": -0.24, "C2": -0.14, "C5": -0.69, "Si7": 2.79, "C8": -0.71, "C12": -0.7, "C16": -0.71, "O20": -1.38, "C21": -0.15, "C22": -0.64, "C24": 0.75, "O25": -1.11, "C26": 1.68, "F27": -0.63, "F28": -0.65, "F29": -0.65, "C30": 1.7, "F31": -0.62, "F32": -0.64, "F33": -0.65}, "work_function_eV": {"the_layer_alone": 4.52, "with_it": 4.42}, "wavenumbers_cm-1": "829i 30 36 50 53 55 65 69 83 84 90 94 110 119 126 144 147 152 162 169 171 188 200 210 212 218 228 236 275 290 301 320 336 350 374 407 436 461 490 512 530 557 563 583 610 638 650 667 671 680 684 699 723 746 750 758 825 834 838 844 852 916 932 967 976 986 1031 1044 1057 1076 1109 1144 1197 1237 1242 1245 1251 1260 1362 1396 1400 1406 1410 1413 1416 1422 1503 2939 2941 2947 3006 3007 3012 3013 3016 3017 3024 3036 3101", "to_the_nearest_spectators_Å": ["H3–H(l) 2.19", "H6–H(l) 2.20", "F32–H(l) 2.29"]}}, "notes": ["In RPBE the reactant lies above the free molecule at this structure, so barriers and rates from that state mean little there."], "doubts": ["Some of these results are doubtful; see the notes after them."], "notes_on_the_results": {"doubts": ["Cu(hfac)(vtms)*, with the layer, moves an atom of the slab by about 0.92 Å, so it doesn't simply lie on the face as that was cut.", "On PET-MAD 8 of 56 starts of Cu(hfac)(vtms)* broke up, so it may split where it reaches the slab, as most of those starts put it in a ready hole in the layer. Its state is only the lowest that stayed whole.", "On PET-MAD 40 of 112 starts of Cu(hfac)(vtms)* on the clean face broke up, so it may split as it lands. Its state is only the lowest that stayed whole.", "The top, with the layer, moves an atom of the slab by about 1.14 Å, so it doesn't simply lie on the face as that was cut."]}, "run_times": ["a search for a fragment's layers with the learned potential PET-MAD (210 atoms): 7,570 s on 16 vCPUs (AMD EPYC).", "anneals by molecular dynamics, and relaxations with a learned potential, and not DFT (150 atoms): 163 s on one shared H100.", "relaxations with a learned potential, and not DFT (150 atoms): 1 s on one shared H100.", "rev-vdW-DF2 relaxation of a slab in our DFT code, 5 runs (150 atoms): 147 to 363 s each on 16 vCPUs (AMD EPYC, Intel Xeon).", "rev-vdW-DF2 single point on a slab in our DFT code, with a search for lower electronic states, 4 runs (150 to 183 atoms): 48 to 1,167 s each on 16 vCPUs (AMD EPYC, Intel Xeon).", "a search for a fragment's poses with the learned potential PET-MAD (143 atoms): 3,573 s on 16 vCPUs (AMD EPYC).", "a search for a step's saddles with the learned potential PET-MAD, 3 runs (143 to 183 atoms): 2,280 to 4,524 s each on 16 vCPUs (AMD EPYC, Intel Xeon).", "a search for a fragment's poses among spectators with the learned potential PET-MAD (183 atoms): 3,169 s on 16 vCPUs (AMD EPYC).", "rev-vdW-DF2 search for a saddle and its ends in our DFT code, with the learned potential PET-MAD choosing the steps, 2 runs (183 atoms): 1,190 to 5,681 s each on 16 vCPUs (Intel Xeon).", "r²SCAN+rVV10 single point on a slab in our DFT code, with a search for lower electronic states, 2 runs (150 to 183 atoms): 399 to 453 s each on 16 vCPUs (AMD EPYC, Intel Xeon).", "optB88-vdW single point on a slab in our DFT code, with a search for lower electronic states, 2 runs (150 to 183 atoms): 81 to 119 s each on 16 vCPUs (AMD EPYC).", "RPBE single point on a slab in our DFT code, with a search for lower electronic states, 2 runs (150 to 183 atoms): 63 to 101 s each on 16 vCPUs (AMD EPYC).", "rev-vdW-DF2 force constants of an adsorbate by finite differences in our DFT code, 6 runs (183 atoms): 714 to 3,259 s each on 16 vCPUs (AMD EPYC, Intel Xeon)."]}